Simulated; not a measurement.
{"formula": "YCBr", "space_group": "C2/m", "property": "plasma frequency and Fermi velocity", "method": {"name": "r²SCAN+rVV10", "program": "The DFT code and BoltzTraP2 26.3.1", "known_error": "In our tests on 28 metals, its plasma frequencies missed the measured ones by 13% in the median and were mostly too high, most of all in the magnets Fe and FeSn, at 1.7 and 2.6 times the measured."}, "notes": ["BoltzTraP2 interpolated the bands from 3302 irreducible k-points. The sums over the Fermi surface are at 300 K, without spin–orbit coupling. The plasma frequency is Drude's, unscreened. All electrons are taken to have one mean free path λ, which isn't calculated. Correlations that make electrons heavier are left out."], "structure": {"cell": {"a": 6.963, "b": 3.767, "c": 9.948, "beta": 99.73}, "sites": [["Y", "4i", 0.0903, 0, 0.3514], ["C", "4i", 0.4123, 0, 0.4614], ["Br", "4i", 0.2981, 0, 0.8396]], "relaxed_in": "r²SCAN+rVV10", "starting_structure": "a calculated one from the Materials Project"}, "values": {"plasma_frequency_eV": 3.8, "rms_fermi_velocity_1e5_m_per_s": 7.04, "resistivity_times_mean_free_path_1e-16_ohm_m2": 25.6, "lowest_plasma_frequency_eV": 0.39, "highest_plasma_frequency_eV": 5.24, "resistivity_times_mean_free_path_along_best_axis_1e-16_ohm_m2": 13.6, "resistivity_times_mean_free_path_along_worst_axis_1e-16_ohm_m2": null}, "ground_state": {"method": "r²SCAN+rVV10", "program": "dft", "energy_above_hull_meV_per_atom": 0, "magnetic_order": "none"}, "notes_on_the_results": {"notes": ["The plasma frequency is 5.24 eV along a, 3.95 along b and 0.39 normal to the ab plane, with a root mean square of 3.80.", "The resistivity times λ is 13.6 × 10⁻¹⁶ Ω m² along a, 23.1 along b and 2100 normal to the ab plane, with a harmonic mean of 25.6. A product of over 999 isn't given as a value, since it is only rough, and the k-mesh's noise can make it far too low."]}, "run_times": {"this_property": ["r²SCAN+rVV10 single point with band energies, 8 runs (6 atoms, 363 k-points): from 5 s (bands at 164 k-points) to 14 s (bands at 1,651 k-points) on 16 vCPUs (AMD EPYC), summing to 81 s.", "BoltzTraP2, band interpolation and Boltzmann transport, 3 runs (6 atoms): from 4 s (2 bands, 164 irreducible k-points) to 8 s (3 bands, 1,214 irreducible k-points) on 4 vCPUs (AMD EPYC), summing to 17 s.", "BoltzTraP2, band interpolation and Boltzmann transport (6 atoms, 3 bands, 3,302 irreducible k-points): 99 s on 32 vCPUs (AMD EPYC).", "Together these used 76 vCPU-minutes."]}}